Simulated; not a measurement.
{"formula": "Ba3MnTi2O8", "space_group": "P-3m1", "property": "refractive index and optical absorption", "method": {"name": "r²SCAN+U by independent particles, moved to HSE06's gap, without excitons, local fields, phonons or spin–orbit coupling", "program": "dft", "known_error": "We have no test on magnets, and in our tests on 54 other crystals with direct gaps over 1.2 eV, it missed the refractive index measured below the gap by 3% on average."}, "notes": ["In a magnet one shift for all transitions is crude, and those within an ion's own shell, which colour many such crystals, are missing.", "The onsets share the error of HSE06's gap. In our tests on 44 magnetic insulators of 3d metals, HSE06 missed the measured gap, mostly an edge of absorption, by 0.7 eV on average, and was usually too wide.", "The remaining notes are on the crystal's structure and ground state.", "In our tests on oxides of divalent Mn or Ni, the gap in r²SCAN with a U was mostly too narrow, by up to 1.8 eV.", "r²SCAN+U can choose the wrong magnetic order, or give one to a crystal that really has none."], "caution": "The crystal's structure or ground state is in some doubt; see the notes after the results.", "values": {"refractive_index_at_long_wavelengths": 1.96, "electronic_permittivity": 3.85, "refractive_index_at_589_nm": 2.0, "refractive_index_at_589_nm_by_polarisation": {"across c": 1.97, "along c": 2.06}, "birefringence_at_long_wavelengths": 0.087, "birefringence_at_589_nm": 0.092, "abbe_number": 33, "onset_of_direct_absorption_at_1_per_μm_eV": 4.89, "onset_above_band_gap_eV": 0.44, "onset_of_direct_absorption_at_10_per_μm_eV": 4.96, "direct_absorption_at_589_nm_per_μm": 0, "efficiency_of_an_ideal_solar_cell_0.5_μm_thick_by_direct_absorption_percent": 0.0}, "structure": {"cell": {"a": 5.853, "c": 7.489}, "sites": [["Ba", "1a", 0, 0, 0], ["Ba", "2d", "1/3", "2/3", 0.3501], ["Mn", "1b", 0, 0, 0.5], ["Ti", "2d", "1/3", "2/3", 0.784], ["O", "2d", "1/3", "2/3", 0.0214], ["O", "6i", 0.1683, 0.8317, 0.6849]], "relaxed_in": "r²SCAN+U (U = 1.7 eV on Mn and 1.4 eV on Ti)", "starting_structure": "a calculated one from the Alexandria database"}, "ground_state": {"method": "r²SCAN+U", "program": "dft", "energy_above_hull_meV_per_atom": 25, "magnetic_order": "ferromagnetic", "kind_of_order_is_decided_in_this_method": false}, "notes_on_the_results": {"notes": ["Every transition is moved up by 0.86 eV, which makes the least direct gap 4.59 eV, as in HSE06. The band gap in HSE06 is 4.45 eV, and without a phonon or the flip of a spin nothing is absorbed between the two.", "The transition across r²SCAN+U's least direct gap, at Γ, is forbidden or nearly so: its Kane energy 2|p|²/m is under 0.01 eV. The first transition at that point whose mean Kane energy is 1 eV or more lies 1.26 eV higher.", "Direct absorption that is under 1 per μm, but can still matter in a thick piece, begins at the least direct gap of 4.59 eV.", "The polarisations' onsets lie close together: their spread, from where one reaches 1 per μm to where all do, is 0.01 eV.", "Up to 12 eV, the mean ε₂, smoothed, has peaks of 0.72 at 5.1 eV, 0.98 at 5.7 eV, 5.4 at 7.3 eV and 6.2 at 8.7 eV.", "The remaining notes are on the crystal's structure and ground state.", "The magnetic order is undecided, since the lowest states are too close to rank with confidence.", "The gap depends on the order: in r²SCAN+U and on the same k-points, another state, with opposed spins and no net moment, has a gap that is 0.05 eV wider."]}, "run_times": {"this_property": ["HSE06 single point with band energies (14 atoms, 36 k-points, bands at 3 k-points, spin-polarised): 31 s on 16 vCPUs (AMD EPYC).", "r²SCAN+U single point with independent-particle optics, 2 runs (14 atoms, 288 k-points, spin-polarised): 27 s (1 k-point for the optics, 56 empty bands) and 7.9 min (77 empty bands) on 16 vCPUs (AMD EPYC).", "Together these used 2.4 vCPU-hours."]}}